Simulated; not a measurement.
{"formula": "C11H13CrNO5S", "space_group": "P-1", "property": "effective masses", "method": {"name": "r²SCAN+rVV10 without spin–orbit coupling or phonons, as the bare bands' conductivity masses, averaged over each edge's carriers at 300 K", "program": "The DFT code and BoltzTraP2 26.3.1"}, "notes": ["A carrier's mass is the harmonic mean over directions.", "The distance to the next band is the least at one k-point, among the states within 0.1 eV of the edge.", "A density-of-states mass gives the effective density of states at 300 K, and can lie under the conductivity mass where a band isn't parabolic.", "Values are capped at 50 mₑ. A heavier mass is only rough, and the interpolation's noise can make it far too light.", "Coordinates of k are in the reciprocal axes of the conventional cell.", "The remaining notes are on the crystal's structure and ground state.", "In a crystal of molecules, the gap in r²SCAN+rVV10 was typically 35 to 45% narrower than by G₀W₀ in our tests."], "structure": {"cell": {"a": 6.687, "b": 8.577, "c": 11.922, "alpha": 71.79, "beta": 86.13, "gamma": 82.76}, "sites": [["N", "2i", 0.1728, 0.3311, 0.3301], ["H", "2i", 0.0321, 0.5552, 0.5749], ["H", "2i", 0.0643, 0.4787, 0.7289], ["H", "2i", 0.073, 0.8012, 0.9074], ["H", "2i", 0.1382, 0.5769, 0.3338], ["H", "2i", 0.1514, 0.8335, 0.7568], ["H", "2i", 0.1522, 0.5477, 0.1181], ["H", "2i", 0.1741, 0.2274, 0.4002], ["H", "2i", 0.2129, 0.6364, 0.8649], ["H", "2i", 0.2041, 0.8451, 0.5676], ["H", "2i", 0.2717, 0.7499, 0.4545], ["H", "2i", 0.3615, 0.4479, 0.0579], ["H", "2i", 0.3984, 0.5611, 0.1548], ["H", "2i", 0.4636, 0.7983, 0.5306], ["Cr", "2i", 0.4282, 0.1342, 0.7704], ["C", "2i", 0.0473, 0.4773, 0.3398], ["C", "2i", 0.1912, 0.77, 0.8481], ["C", "2i", 0.2159, 0.1506, 0.6731], ["C", "2i", 0.2764, 0.2165, 0.8795], ["C", "2i", 0.2951, 0.3261, 0.2382], ["C", "2i", 0.3013, 0.479, 0.1362], ["C", "2i", 0.3122, 0.8362, 0.4969], ["C", "2i", 0.3236, 0.876, 0.1603], ["C", "2i", 0.4114, 0.0173, 0.3134], ["C", "2i", 0.4126, 0.1792, 0.2369], ["C", "2i", 0.4585, 0.3439, 0.6814], ["O", "2i", 0.0948, 0.1695, 0.6032], ["O", "2i", 0.1659, 0.8796, 0.1254], ["O", "2i", 0.1836, 0.2779, 0.9435], ["O", "2i", 0.3036, -0.0004, 0.4137], ["O", "2i", 0.4685, 0.483, 0.6293], ["S", "2i", 0.4196, 0.8384, 0.8813]], "relaxed_in": "r²SCAN+rVV10", "starting_structure": "a measured one from the Crystallography Open Database"}, "values": {"electron_mass_mₑ": 8.3, "electron_masses_by_direction_mₑ": {"at 8° from [1−10]": 3.3, "at 8° from [101]": 29, "at 26° from [11−1]": 41}, "electron_density_of_states_mass_mₑ": 8.5, "effective_density_of_conduction_states_at_300_K_per_cm3": 6.3e+20, "conduction_bottom_at": "zone-boundary point k = (0.5, 0.5, 0.5)", "distance_to_the_next_conduction_band_eV": 0.0, "hole_mass_mₑ": "over 50", "hole_masses_by_direction_mₑ": {"at 9° from the normal to the ab plane": "over 50", "at 17° from b": "over 50", "at 7° from a": "over 50"}, "hole_density_of_states_mass_mₑ": 24, "effective_density_of_valence_states_at_300_K_per_cm3": 3e+21, "valence_top_at": "zone-boundary point k = (0.5, 0.5, 0.5)", "distance_to_the_next_valence_band_eV": 0.01}, "ground_state": {"method": "r²SCAN+rVV10", "program": "dft", "energy_above_hull_meV_per_atom": 327, "magnetic_order": "none"}, "notes_on_the_results": {"notes": ["Holes, whose edge lies at the zone-boundary point k = (0.5, 0.5, 0.5): 90 mₑ at 9° from the normal to the ab plane, 150 at 17° from b and 590 at 7° from a, with a harmonic mean of 150. Their density-of-states mass, with all bands and valleys, is 24.0 mₑ. At the edge's own wavevector, the next band lies 0.05 eV lower. Among the states within 0.1 eV of the edge, that vertical distance falls to about 0.01 eV."], "on_the_method": {"known_error": "We have no test on crystals of molecules or on bands as narrow as its electrons' and holes', whose masses depend strongly on the functional, and whose real carriers often hop as small polarons."}}, "run_times": {"this_property": ["r²SCAN+rVV10 single point with band energies, 4 runs (64 atoms, 18 k-points): from 32 s (bands at 46 k-points) to 97 s (bands at 320 k-points) on 16 vCPUs (Intel Xeon), summing to 4.0 min.", "BoltzTraP2, band interpolation and Boltzmann transport (64 atoms, 8 bands, 253 irreducible k-points): 3 s on 4 vCPUs (AMD EPYC).", "Together these used 65 vCPU-minutes."]}}